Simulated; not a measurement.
{"formula": "CsGeCl3", "space_group": "R3m", "property": "relaxed structure and ground state", "method": {"name": "LDA", "program": "dft", "in_general": "The crystal is relaxed with density functional theory in a plane-wave PAW code, using LDA, the local density approximation, with spin. DFT starts from a learned potential's guess (PET-MAD or PET-OMat) where that lies near the starting structure, and from the starting structure too where the guess goes far. A few collinear magnetic orders are tried wherever a moment survives, and the relaxation keeps the starting symmetry unless such an order lowers it. All this is at 0 K, for perfectly ordered crystals, without zero-point energy, spin–orbit coupling, a Hubbard U or long-range dispersion forces.", "caveats": ["Its PAW files were made for PBE, and in tests two programs' LDA formation energies typically differed by 0.01 eV per atom, and by 0.02 in oxides."]}, "values": {"volume_Å3_per_atom": 27.28, "density_g_per_cm3": 3.8, "formation_energy_eV_per_atom": -1.545, "band_gap_eV": 0.58, "least_direct_gap_eV": 0.58, "magnetic_order": "none"}, "structure": {"cell": {"a": 7.276, "c": 8.924}, "sites": [["Cs", "3a", 0, 0, 0], ["Ge", "3a", 0, 0, 0.4931], ["Cl", "9b", 0.1622, 0.8378, 0.3388]], "relaxed_in": "LDA", "starting_structure": "a calculated one from the Materials Project", "before_relaxation": {"space_group": "R3m", "cell": {"a": 7.694, "c": 9.535}, "sites": [["Cs", "3a", 0, 0, 0], ["Ge", "3a", 0, 0, 0.4829], ["Cl", "9b", 0.1506, 0.8494, 0.351]]}}, "notes_on_the_results": {"notes": ["Relaxed CsGeCl₃: space group R3m, 5 atoms in the primitive cell, 27.28 Å³ per atom, 3.80 g/cm³", "Neighbours: Cs has 12 Cl (3 at 3.63, 6 at 3.64 and 3 at 3.65 Å) [CsCl₁₂ cuboctahedron]. Ge has 6 Cl (3 at 2.46 and 3 at 2.68 Å) [GeCl₆ octahedron]. Cl has 2 Ge at 2.46 and 2.68 Å (177° apart) and 4 Cs (1 at 3.63, 2 at 3.64 and 1 at 3.65 Å).", "Formation energy: −1.545 eV per atom, from bcc Cs (space group Im-3m), Ge (space group Fd-3m) and Cl₂ molecules.", "Magnetism: no moments survive from a start with parallel spins.", "Band gap (LDA): 0.58 eV, direct, at the zone-boundary point k = (0, 0, 1.5). Here k is in the reciprocal axes of the conventional cell."]}, "run_times": {"this_calculation": ["LDA single point (5 atoms, 54 k-points, spin-polarised): 4 s on 4 vCPUs (AMD EPYC).", "LDA relaxation, 3 runs (5 atoms): from 5 s (54 k-points, 6 steps) to 7 s (250 k-points, 5 steps) on 4 vCPUs (AMD EPYC), summing to 18 s.", "LDA single point with band energies, 2 runs (5 atoms, 196 k-points): 4 s (bands at 3 k-points) and 7 s (bands at 98 k-points) on 4 vCPUs (AMD EPYC).", "Together these used 2.2 vCPU-minutes."]}}